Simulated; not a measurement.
{"formula": "La5YMg4", "space_group": "P4/mmm", "property": "orbital make-up of the electronic states", "method": {"name": "r²SCAN, with Löwdin's projections of the states", "program": "our DFT code", "known_error": "In our tests on 61 crystals, our DFT code and VASP agreed within 0.05 eV on a centre and 1 point on a share nine times in ten, but another choice of orbitals often changes a share by 10 to 60% of itself, and typically moves a centre by 0.1 eV, or by 0.3 for an early metal's d and 0.7 for a metal's p."}, "notes": ["Our DFT code projects the states on free atoms' orbitals, made orthogonal by Löwdin's method, and our own script averages over energy, so counts and shares are approximate.", "A shell's centre is the mean energy of the middle 80% of its filled states, over all its element's atoms, and its marks are the means around their 10% and 90% points. Its count includes its share of the bonds, so a formally empty shell has one too.", "Energies are from the Fermi level, and states are counted down to −12 eV, or −17 for La 5d and Y 4d. A shell may have gaps between its marks, so its centre is a mean and needn't be a level. Weight in a distant band can pull a mark far out, and the centre too.", "Densities of states are of both spins, and are converged to about 5%, except beside narrow peaks and in dips. Those at the Fermi level are averaged over about 0.1 eV, so beside a steep edge they take in its tail.", "The rest of the states lies in shells that aren't named, such as most elements' outer s, or in no orbital, as between the atoms. Most metals' empty p shells aren't projected on, so their neighbours' counts and shares take in part of that weight.", "The d shells of La and Y are wide enough to take in part of the neighbours' states, so their weight in the filled states and at the Fermi level can be too high.", "The f shell of La is empty in the free atom, so its count is mixed in from other states, and its weight in the filled states and at the Fermi level depends much on the projection."], "caution": "The crystal's structure or ground state is in some doubt; see the notes after the results.", "values": {"filled_shells": {"La 5d": {"electrons_per_atom": 2.7, "centre_eV": -1.06, "lower_mark_eV": -2.7, "upper_mark_eV": -0.2}, "La 4f": {"electrons_per_atom": 0.1, "centre_eV": -0.6, "lower_mark_eV": -1.6, "upper_mark_eV": -0.1}, "Y 4d": {"electrons_per_atom": 1.8, "centre_eV": -0.78, "lower_mark_eV": -1.7, "upper_mark_eV": -0.2}}, "states_at_the_fermi_level_per_eV_per_atom": 0.87, "mean_states_per_eV_per_atom_in_ranges_from_the_fermi_level": {"−1.5 to 0 eV": 1.03, "−0.3 to 0 eV": 0.98, "0 to 0.3 eV": 1.08, "0 to 1.5 eV": 1.21}, "shares_at_the_fermi_level_percent": {"La 5d": 68, "Y 4d": 9, "La 4f": 6, "the rest": 17}, "states_at_the_fermi_level_per_eV_per_atom_of_its_element": {"La 5d": 1.17, "La 4f": 0.11, "Y 4d": 0.78}}, "structure": {"cell": {"a": 3.95, "c": 20.862}, "sites": [["La", "1a", 0, 0, 0], ["La", "2g", 0, 0, 0.1927], ["La", "2g", 0, 0, 0.3856], ["Y", "1d", 0.5, 0.5, 0.5], ["Mg", "2h", 0.5, 0.5, 0.0963], ["Mg", "2h", 0.5, 0.5, 0.2897]], "relaxed_in": "r²SCAN", "starting_structure": "a calculated one from the Alexandria database"}, "ground_state": {"method": "r²SCAN", "program": "our DFT code", "energy_above_hull_meV_per_atom": 18, "magnetic_order": "ferromagnetic", "kind_of_order_is_decided_in_this_method": false}, "notes_on_the_results": {"notes": ["Within 1.5 eV of the Fermi level the density of states, per eV and atom and averaged over about 0.1 eV, is highest (1.98) at the upper end of that range. Within 1.5 eV of the Fermi level it is lowest (0.45) at the lower end of that range.", "The remaining notes are on the crystal's structure and ground state.", "The magnetic order is undecided, since the lowest states are too close to rank with confidence. DFT often gives a metal weak moments that the real one lacks, so this one's may not be real."]}, "run_times": {"this_property": ["Our DFT code, r²SCAN single point with density of states (10 atoms, 243 k-points, 1,156-point k-mesh for the density of states, spin-polarised): 62 s on 16 vCPUs (AMD EPYC)."]}}